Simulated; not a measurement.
{"formula": "TbCuSi", "space_group": "P6_3/mmc", "property": "plasma frequency and Fermi velocity", "method": {"name": "r²SCAN", "program": "Our DFT code and BoltzTraP2 26.3.1", "known_error": "In our tests on 28 metals, its plasma frequencies missed the measured ones by 13% in the median and were mostly too high, most of all in the magnets Fe and FeSn, at 1.7 and 2.6 times the measured."}, "notes": ["BoltzTraP2 interpolated the bands from 6534 irreducible k-points. The sums over the Fermi surface are at 300 K, without spin–orbit coupling. The plasma frequency is Drude's, unscreened. All electrons are taken to have one mean free path λ, which isn't calculated. Correlations that make electrons heavier are left out.", "The remaining notes are on the crystal's structure and ground state.", "Tb is calculated as trivalent, with its 4f electrons held in the core, so their moment and levels are left out. Its PAW file is pslibrary's, regenerated with an added f projector that was set by agreement with VASP."], "caution": "The crystal's structure or ground state is in some doubt; see the notes after the results.", "values": {"plasma_frequency_eV": 2.89, "rms_fermi_velocity_1e5_m_per_s": 3.74, "resistivity_times_mean_free_path_1e-16_ohm_m2": 28.2, "lowest_plasma_frequency_eV": 1.94, "highest_plasma_frequency_eV": 3.27, "resistivity_times_mean_free_path_along_best_axis_1e-16_ohm_m2": 23.1, "resistivity_times_mean_free_path_along_worst_axis_1e-16_ohm_m2": 49.6}, "structure": {"cell": {"a": 4.114, "c": 7.636}, "sites": [["Tb", "2a", 0, 0, 0], ["Cu", "2c", "1/3", "2/3", 0.25], ["Si", "2d", "1/3", "2/3", 0.75]], "relaxed_in": "r²SCAN", "starting_structure": "a calculated one from the Materials Project"}, "ground_state": {"method": "r²SCAN", "program": "our DFT code", "energy_above_hull_meV_per_atom": 0, "magnetic_order_without_4f_moments": "none"}, "notes_on_the_results": {"notes": ["The plasma frequency is 3.27 eV in the ab plane and 1.94 along c, with a root mean square of 2.89. On their own k-mesh, these sums have 0.43 states per eV and atom at the Fermi level.", "The resistivity times λ is 23.1 × 10⁻¹⁶ Ω m² in the ab plane and 49.6 along c, with a harmonic mean of 28.2.", "The remaining notes are on the crystal's structure and ground state.", "Learned potentials relaxed some other structures of this formula and put them higher, and DFT didn't calculate them, so one may still be lower."]}, "run_times": {"this_property": ["Our DFT code, r²SCAN single point with band energies, 2 runs (6 atoms, 500 k-points): 10 s (bands at 64 k-points) and 14 s (bands at 150 k-points) on 4 vCPUs (AMD EPYC).", "Our DFT code, r²SCAN single point with band energies, 13 runs (6 atoms, 500 k-points): from 6 s (bands at 364 k-points) to 21 s (bands at 1,634 k-points) on 16 vCPUs, summing to 2.6 min.", "BoltzTraP2, band interpolation and Boltzmann transport, 5 runs (6 atoms, 6 bands): from 3 s (64 irreducible k-points) to 41 s (2,392 irreducible k-points) on 4 vCPUs (AMD EPYC), summing to 63 s.", "BoltzTraP2, band interpolation and Boltzmann transport (6 atoms, 6 bands, 6,534 irreducible k-points): 4.6 min on 32 vCPUs (AMD EPYC).", "Together these used 3.3 vCPU-hours."]}}